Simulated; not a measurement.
{"formula": "Y4ZnInO", "space_group": "Cmcm", "property": "orbital make-up of the electronic states", "method": {"name": "r²SCAN, with Löwdin's projections of the states", "program": "our DFT code", "known_error": "In our tests on 61 crystals, our DFT code and VASP agreed within 0.05 eV on a centre and 1 point on a share nine times in ten, but another choice of orbitals often changes a share by 10 to 60% of itself, and typically moves a centre by 0.1 eV, or by 0.3 for an early metal's d and 0.7 for a metal's p."}, "notes": ["Our DFT code projects the states on free atoms' orbitals, made orthogonal by Löwdin's method, and our own script averages over energy, so counts and shares are approximate.", "A shell's centre is the mean energy of the middle 80% of its filled states, over all its element's atoms, and its marks are the means around their 10% and 90% points. Its count includes its share of the bonds, so a formally empty shell has one too.", "What a shell has below the lowest energy that is counted, as in the 2s bands of N, O and F, is left out, so its count can be short.", "In our tests against measurement (in arXiv:1505.05245 and arXiv:2007.11150), r²SCAN put the d states of Zn and Cd 1.6 to 3.2 eV too high.", "Energies are from the Fermi level, and states are counted down to −12 eV, or −17 for Zn 3d and In 5s. A shell may have gaps between its marks, so its centre is a mean and needn't be a level. Weight in a distant band can pull a mark far out, and the centre too.", "Densities of states are of both spins, and are converged to about 5%, except beside narrow peaks and in dips. Those at the Fermi level are averaged over about 0.1 eV, so beside a steep edge they take in its tail.", "The rest of the states lies in shells that aren't named, such as most elements' outer s, or in no orbital, as between the atoms. Most metals' empty p shells aren't projected on, so their neighbours' counts and shares take in part of that weight.", "The d shell of Y is wide enough to take in part of the neighbours' states, so its weight in the filled states and at the Fermi level can be too high.", "These states are calculated without spin–orbit coupling, which would split In 5p."], "structure": {"cell": {"a": 6.524, "b": 15.747, "c": 6.543}, "sites": [["Y", "4c", 0, 0.0678, 0.25], ["Y", "4c", 0, 0.4175, 0.25], ["Y", "8d", 0.25, 0.25, 0], ["Zn", "4c", 0, 0.8788, 0.25], ["In", "4c", 0, 0.6119, 0.25], ["O", "4c", 0, 0.2555, 0.25]], "relaxed_in": "r²SCAN", "starting_structure": "a calculated one from the Alexandria database"}, "values": {"filled_shells": {"Y 4d": {"electrons_per_atom": 2.0, "centre_eV": -1.72, "lower_mark_eV": -5.8, "upper_mark_eV": -0.2}, "Zn 3d": {"electrons_per_atom": 9.9, "centre_eV": -6.85, "lower_mark_eV": -6.9, "upper_mark_eV": -6.8}, "In 5s": {"electrons_per_atom": 1.2, "centre_eV": -5.64, "lower_mark_eV": -6.5, "upper_mark_eV": -4.0}, "In 5p": {"electrons_per_atom": 2.7, "centre_eV": -1.42, "lower_mark_eV": -2.7, "upper_mark_eV": -0.5}, "O 2p": {"electrons_per_atom": 4.9, "centre_eV": -5.91, "lower_mark_eV": -6.7, "upper_mark_eV": -5.1}}, "states_at_the_fermi_level_per_eV_per_atom": 0.45, "mean_states_per_eV_per_atom_in_ranges_from_the_fermi_level": {"−1.5 to 0 eV": 0.72, "−0.3 to 0 eV": 0.71, "0 to 0.3 eV": 0.27, "0 to 1.5 eV": 0.67}, "shares_at_the_fermi_level_percent": {"Y 4d": 74, "In 5p": 8, "the rest": 17}, "states_at_the_fermi_level_per_eV_per_atom_of_its_element": {"Y 4d": 0.58, "Zn 3d": 0.007, "In 5s": 0.009, "In 5p": 0.26, "O 2p": 0.011}}, "ground_state": {"method": "r²SCAN", "program": "our DFT code", "energy_above_hull_meV_per_atom": 93, "magnetic_order": "none"}, "notes_on_the_results": {"notes": ["Within 1.5 eV of the Fermi level the density of states, per eV and atom and averaged over about 0.1 eV, is highest (1.24) at −0.65 eV. It stays above half of that from −0.88 to −0.03 eV. Within 1.5 eV of the Fermi level it is lowest (0.25) at +0.20 eV."]}, "run_times": {"this_property": ["Our DFT code, r²SCAN single point with density of states (14 atoms, 6×6×6 k-mesh, 1,210-point k-mesh for the density of states): 68 s on 16 vCPUs (Intel Xeon)."]}}